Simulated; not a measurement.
{"step": "O2* → 2 O*", "covered_by": "CH3*, 6 in the cell, or 5.9 a nm²", "face": "Ru(0001)", "about": "Part of a network of reactions for the thermal atomic layer deposition of Ru on itself. The slab was cut from the crystal at rev-vdW-DF2's lattice (a = 2.711, c = 4.276 Å), and is 6.4 Å thick, with its lowest 50% of atoms held. In rev-vdW-DF2's tests of this slab with Cl, CO and an adatom, a finer k-mesh than the energies' moved an energy of adsorption by up to 0.01 eV (0.5%), a wider cell (where the site was the same) by 0.01 eV (0.6%), and more held layers by 0.07 eV (3.3%), where the percentages are of those energies' mean size.", "method": "Plane-wave PAW DFT in our DFT code. rev-vdW-DF2 made the structures and vibrations, from starts that learned potentials proposed, and r²SCAN+rVV10, optB88-vdW and RPBE are single points on those structures. optB88-vdW is close kin to rev-vdW-DF2, so their agreement shows little. RPBE has no dispersion, so it binds large fragments too weakly, to the slab and to each other. A star marks what is adsorbed. Energies are electronic, with no zero-point energy unless they say so. PET-MAD ran with D3 dispersion. The slab is Ru64, with its lowest 32 atoms held, in a cell of 1.02 nm² by 22.5 Å, with a dipole correction. Its k-mesh is 2×2 shifted for structures and 3×3 shifted for energies, which are extrapolated from a Gaussian smearing of 0.2 eV. Each energy had a search for lower electronic states. rev-vdW-DF2's also tested for a magnet, and the other methods have spin only where it found one. In a bond or a structure the slab's atoms are marked (s) and the layer's (l), and z is from the slab's highest atom under the layer alone. Atoms count as bonded within 1.22 times the sum of their covalent radii plus 0.1 Å, and hollows of different stacking aren't told apart. Wavenumbers are with the slab held still, so by the reduced mass the stretch of a bond to one of its atoms is too low, by up to about half where that atom is much the lighter. The layer is held still too, so the stretch of a heavy atom's bond to one of its light atoms can be several times too low. The layer's copies are spectators, and whatever the equation names is added to them. Every structure has that same count, which stay whole on the slab but are arranged anew, and its energy is taken against the layer alone, as its own search arranged it, which needn't be the lowest way. What is added can squeeze the spectators into the rest of a small cell, which can cost more than on a wide face at this coverage. Only a metal atom that is added, bare or in a complex, may bond to spectators, and not if one of its ligands is their like. Any other bond to one counts as another species, and so as another step. Whether such a layer would form, or last at a process's temperature, isn't tested here. Each reactant and product is at its lowest found, in a cell of its own with the whole layer. But O2* was sought by landing the free molecule, so a lower form may lie behind a barrier. A path may pass through such a form, and the values still count from the given one.", "the_layer_alone_in_rev-vdW-DF2": {"copies_by_their_bonds": {"C to 3 Ru": 4, "C to 2 Ru": 2}}, "search": "The learned potential PET-MAD began 18 scans and 40 guesses with the bonds half made, tried tops in 112 further arrangements of the spectators, and refined the lowest. DFT tried 4 of its lowest paths, and a lower one may exist. Moves between sites, of the spectators too, are taken to be faster than the step.", "known_errors": ["Against 15 barriers of small molecules on Ru, Rh, Ir and NiAl, derived from measurements (three are those of functionals that match molecular beams, one of them RPBE), the mean absolute error was 0.41 eV (46% of the mean size) in rev-vdW-DF2, 0.50 (55%) in r²SCAN+rVV10, 0.35 (39%) in optB88-vdW and 0.16 (18%) in RPBE. On average rev-vdW-DF2 put the 7 from the gas 0.56 eV (77%) too low, the 5 splittings on the surface 0.29 eV (31%) too low and the 3 recombinations 0.28 eV (22%) too high. In rev-vdW-DF2, 29 differences between them of over 0.2 eV (0.87 on average) were 58% off, and 86% had the right sign. So rev-vdW-DF2 missed our pass mark (0.2 eV and 25%, with differences under 50% off and 85% right in sign). RPBE met it. Trends between faces are barely tested. No measured case had a halogen, a precursor or a large ligand, or was on Mo or a silicide.", "That check is of clean faces. Among spectators only two values were checked, water's binding among O on Ru and CO's barrier to burning among O on Rh (with 0.44 of a layer, against the measured 0.5), and the mean absolute error was 0.18 eV (20% of the mean size) in rev-vdW-DF2, 0.33 (37%) in r²SCAN+rVV10, 0.18 (21%) in optB88-vdW and 0.27 (30%) in RPBE. These are too few for a pass.", "A lower arrangement may exist. A fragment that is no step's reactant has seldom had such a start.", "Of 161 random states and tops on covered faces, a search twice as long from another seed found one lower by over 0.1 eV for 29 (18%), by 1.12 eV at most, and only a higher one for 25. It found one for 1 of the 2 that had none.", "In 14 random cases with no spin in the narrower cells, VASP's r²SCAN+rVV10 gave the saddles' heights over their two ends within 0.008 eV of this program's on average (1.0% of their mean size), and 0.04 eV at worst."], "outcome": "The top is a saddle that was converged on DFT's forces, with a negative curvature along its mode. DFT relaxations from its two sides gave the structures before and after it. Those could stop at 0.05 eV/Å, so either may be a shelf and no true minimum.", "top_above_the_reactants_eV": {"covered": {"rev-vdW-DF2": 0.05, "r²SCAN+rVV10": 0.11, "optB88-vdW": 0.03, "RPBE": 0.06, "range": "0.08 eV, of values near zero (0.08 eV without RPBE)"}}, "top_above_the_free_molecule_eV": {"covered": {"rev-vdW-DF2": -2.28, "r²SCAN+rVV10": -2.08, "optB88-vdW": -2.48, "RPBE": -1.52, "range": "0.96 eV, 46% of their mean size (0.40 eV without RPBE)", "signs": "agree"}}, "top_above_the_products_eV": {"covered": {"rev-vdW-DF2": 3.33, "r²SCAN+rVV10": 3.61, "optB88-vdW": 3.4, "RPBE": 3.24, "range": "0.37 eV, 11% of their mean size (0.28 eV without RPBE)"}}, "reaction_energy_eV": {"covered": {"rev-vdW-DF2": -3.28, "r²SCAN+rVV10": -3.5, "optB88-vdW": -3.37, "RPBE": -3.17, "range": "0.33 eV, 10% of their mean size (0.22 eV without RPBE)", "signs": "agree"}}, "rates": {"about": "By transition-state theory, at kT/h over the highest in free energy of the top and the two sides, with no tunnelling, diffusion or count of equivalent paths. Where two fragments meet, a constant is per site, and is to be multiplied by both coverages. The adsorbate's atoms vibrate harmonically on a rigid slab, with imaginary modes and those under 50 cm⁻¹ raised to that, which understates the entropy of what is loosely bound. They leave out the layer's own vibrations and the entropy of its arrangements.", "°C": [200, 300, 400], "forward": {"rev-vdW-DF2_zero_point_change_to_the_top_eV": -0.03, "rev-vdW-DF2_prefactor_over_the_top_at_300_°C_per_s": "7.4e+12", "log10_rate_constant_per_s": {"rev-vdW-DF2": [12.6, 12.7, 12.8], "r²SCAN+rVV10": [12.0, 12.2, 12.3], "optB88-vdW": [12.8, 12.9, 12.9], "RPBE": [12.5, 12.6, 12.6], "range": [0.8, 0.7, 0.6], "range_without_RPBE": [0.8, 0.7, 0.6]}}, "backward": {"rev-vdW-DF2_zero_point_change_to_the_top_eV": -0.05, "rev-vdW-DF2_prefactor_over_the_top_at_300_°C_per_s": "2.6e+13", "log10_rate_constant_per_s": {"rev-vdW-DF2": [-21.6, -15.4, -11.1], "r²SCAN+rVV10": [-24.6, -17.9, -13.2], "optB88-vdW": [-22.3, -16.0, -11.6], "RPBE": [-20.6, -14.6, -10.4], "range": [4.0, 3.3, 2.8], "range_without_RPBE": [3.0, 2.5, 2.1]}}, "from_the_gas": {"about": "Of an ideal gas that is trapped at every collision, and then either leaves or takes this step, on 15 sites a nm². It assumes a free way to where the path begins, which may be a ready hole in the layer, so the real chance may be orders of magnitude lower.", "collisions_per_site_and_s_at_10_Pa": [14000.0, 13000.0, 12000.0], "log10_chance_per_collision_if_the_way_in_is_free": {"rev-vdW-DF2": [0.0, 0.0, 0.0], "r²SCAN+rVV10": [0.0, 0.0, 0.0], "optB88-vdW": [0.0, 0.0, 0.0], "RPBE": [0.0, 0.0, 0.0], "range": [0.0, 0.0, 0.0], "range_without_RPBE": [0.0, 0.0, 0.0]}}}, "in_rev-vdW-DF2": {"apart": {"O2*": "O to 1 Ru (×2)", "O*": "O to 3 Ru"}, "along_the_path": {"before": {"eV_against_the_top_on_the_structures_mesh": -0.05, "parting_O1–O2_Å": 1.44, "bonded": "O to 1 Ru (×2)"}, "top": {"eV_against_the_top_on_the_structures_mesh": 0.0, "parting_O1–O2_Å": 1.59, "bonded": "O to 1 Ru (×2)"}, "after": {"eV_against_the_top_on_the_structures_mesh": -1.05, "parting_O1–O2_Å": 2.8, "bonded": "O to 1 Ru (×2)"}}, "at_the_top": {"bonds_to_the_slab_Å": {"O1–Ru(s)": [1.9], "O2–Ru(s)": [1.91]}, "own_bonds_Å": {"O1–O2": 1.59}, "bader_charge_e": -0.98, "bader_charges_e": {"O1": -0.49, "O2": -0.49}, "work_function_eV": {"the_layer_alone": 3.84, "with_it": 4.54}, "wavenumbers_cm-1": "468i 133 207 252 527 537", "to_the_nearest_spectators_Å": ["O2–H(l) 2.28", "O1–H(l) 2.62", "O1–H(l) 2.94"], "structure_Å": "O1 0.00 0.00 1.89; O2 0.83 -1.36 1.89; Ru(s) -0.21 0.45 0.05; Ru(s) 1.12 -1.81 0.06; H(l) -0.06 -3.35 2.53; H(l) 2.40 1.04 2.08; H(l) -2.04 -2.11 2.10"}}, "notes": ["On the clean face's lowest proposed path DFT found no saddle, as it only falls towards the products, so there is no top to compare."], "doubts": ["The barrier to getting through the layer from the gas has no estimate here, and may be what limits this step.", "Some of these results are doubtful; see the notes after them."], "notes_on_the_results": {"doubts": ["In rev-vdW-DF2 1 of 6 starts of O2* didn't stay as they were. The lowest of those became 2 O*, 1.91 eV below the given state, which may be short-lived."]}, "run_times": ["a search for a fragment's layers with the learned potential PET-MAD (120 atoms): 2,572 s on 16 vCPUs (AMD EPYC).", "anneals by molecular dynamics, and relaxations with a learned potential, and not DFT (88 atoms): 100 s on one shared H100.", "relaxations with a learned potential, and not DFT (88 atoms): 2 s on one shared H100.", "rev-vdW-DF2 relaxation of a slab in our DFT code, 4 runs (88 atoms): 51 to 123 s each on 16 vCPUs (AMD EPYC).", "rev-vdW-DF2 single point on a slab in our DFT code, with a search for lower electronic states, 3 runs (88 to 90 atoms): 33 to 475 s each on 16 vCPUs (AMD EPYC).", "a search for a fragment's poses with the learned potential PET-MAD (66 atoms): 117 s on 16 vCPUs (AMD EPYC).", "a search for a step's saddles with the learned potential PET-MAD, 2 runs (66 to 90 atoms): 475 to 2,759 s each on 16 vCPUs (AMD EPYC, Intel Xeon).", "a search for a fragment's poses among spectators with the learned potential PET-MAD (90 atoms): 274 s on 16 vCPUs (AMD EPYC).", "rev-vdW-DF2 search for a saddle and its ends in our DFT code, with the learned potential PET-MAD choosing the steps (90 atoms): 1,460 s on 16 vCPUs (AMD EPYC).", "r²SCAN+rVV10 single point on a slab in our DFT code, with a search for lower electronic states, 2 runs (88 to 90 atoms): 124 to 503 s each on 16 vCPUs (AMD EPYC, Intel Xeon).", "optB88-vdW single point on a slab in our DFT code, with a search for lower electronic states, 2 runs (88 to 90 atoms): 43 to 67 s each on 16 vCPUs (AMD EPYC).", "RPBE single point on a slab in our DFT code, with a search for lower electronic states, 2 runs (88 to 90 atoms): 45 to 58 s each on 16 vCPUs (AMD EPYC).", "rev-vdW-DF2 force constants of an adsorbate by finite differences in our DFT code (90 atoms): 291 s on 16 vCPUs (Intel Xeon)."]}